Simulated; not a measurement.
{"formula": "Sn5(BF4)F9", "space_group": "P2_1/c", "property": "point defect", "of": {"defect": "Ge on B's site"}, "method": {"name": "DD-RSH-CAM supercell at one k-point, with the atoms held where r²SCAN+rVV10 left them after a search in PBEsol, and corrected for its size", "program": "VASP 6.6.1, with our DFT code for the band gap and the permittivities, and pydefect 0.10.1 for the correction", "known_error": "Seventeen donors' levels were 0.19 eV from measured ones on average, but the six deeper than 0.1 eV were 0.4 off and the worst 1.7."}, "notes": ["Charges from +1 to −1 were calculated, in a supercell of 152 atoms whose images lie 13.8 Å apart. There, at one mean-value k-point, away from Γ, VASP relaxed nine defect structures with PBEsol, and then, with r²SCAN+rVV10, the best at each charge that the defect held. A relaxation stops, often at its first step in the second functional, once it is predicted to gain under 4 meV more in the first or 8 meV in the second, and that gain is counted. One that runs out of steps may have up to 50 meV left. The size correction (after Kumagai and Oba) uses a static permittivity of 10.8 to 17.4 by axis.", "VASP then ran DD-RSH-CAM on four of the defect's structures and on the perfect cell, with the atoms held. Those are the states that were stable in r²SCAN or might become so, and the hybrid hasn't tested any other charge. The valence-band top is the perfect cell's highest level, moved by r²SCAN's step from its k-point to the true top, and the gap of 6.5 eV is DD-RSH-CAM's by our DFT code. These values leave out spin–orbit coupling, which narrows the ground state's gap by 0.03 eV. DD-RSH-CAM's share of exact exchange falls from 100% at short range to 34% at long range, which is the inverse of the crystal's electronic permittivity, and is half way between at 0.4 Å.", "Only the nearest neighbours are listed, so longer bonds may be left out.", "In our tests on seven alkali halides, DD-RSH-CAM's gap was within 0.45 eV of the measured one in five, and 0.8 and 1.3 eV too wide in the two fluorides. So this gap may be too wide, and levels may lie nearer one edge or both than is given.", "The remaining notes are on the crystal's structure and ground state.", "The gap of a halide in r²SCAN+rVV10 is typically 25 to 35% too narrow, by our tests."], "caution": "Some of these results are doubtful; see the notes after them.", "values": {"host_band_gap_eV": 6.48, "stable_charges": [1, -1], "transition_levels": [{"charges": "+1/-1", "above_valence_band_eV": 3.24, "below_conduction_band_eV": 3.24}]}, "structure": {"cell": {"a": 13.453, "b": 7.546, "c": 13.801, "beta": 119.36}, "sites": [["Sn", "4e", 0.0517, 0.109, 0.3423], ["Sn", "4e", 0.1251, 0.5961, 0.5054], ["Sn", "4e", 0.2348, 0.084, 0.6811], ["Sn", "4e", 0.2982, 0.6096, 0.8183], ["Sn", "4e", 0.3791, 0.16, 0.9984], ["B", "4e", 0.4237, 0.6989, 0.1328], ["F", "4e", 0.0132, 0.1396, 0.9541], ["F", "4e", 0.078, 0.0908, 0.6834], ["F", "4e", 0.1179, 0.0162, 0.5026], ["F", "4e", 0.1452, 0.6229, 0.8242], ["F", "4e", 0.1934, 0.0307, 0.1639], ["F", "4e", 0.2017, 0.6952, 0.176], ["F", "4e", 0.2266, 0.1545, 0.0014], ["F", "4e", 0.2713, 0.1677, 0.3666], ["F", "4e", 0.3038, 0.5249, 0.3711], ["F", "4e", 0.3645, 0.6373, 0.6088], ["F", "4e", 0.3555, 0.5749, 0.0509], ["F", "4e", 0.445, 0.6388, 0.2362], ["F", "4e", 0.4741, 0.2244, 0.3688]], "relaxed_in": "r²SCAN+rVV10", "starting_structure": "a calculated one from the Materials Project"}, "ground_state": {"method": "r²SCAN+rVV10", "program": "our DFT code", "energy_above_hull_meV_per_atom": 0, "magnetic_order": "none"}, "notes_on_the_results": {"notes": ["As the Fermi level rises through the gap, the defect's charge goes from +1 to −1. (+1/−1) lies 3.24 eV above the valence-band top and 3.24 eV below the conduction-band bottom. It takes more than one electron at once (negative U), and there the charge 0 lies 0.78 eV higher.", "Counting from the valence-band top, the study from r²SCAN+rVV10's energies, in HSE06's gap of 4.9 eV, has (+1/0) at 1.82 eV; (0/−1) at 1.93 eV. That puts (+1/0) 3.11 eV and (0/−1) 3.00 eV below HSE06's conduction-band bottom. That study's energy at a charge of 0 isn't plain r²SCAN's, whose self-interaction tends to spread a carrier. The trapped hole's energy is taken from its orbital, as calculated in the same structure without that carrier.", "At a charge of +1, it has 5 F at 1.74 to 1.82 Å, where B had 4 F at 1.39 to 1.42 Å, and one F atom has moved 1.4 Å towards the defect's site. At a charge of −1, it has 4 F at 1.84 to 2.11 Å, where B had 4 F at 1.39 to 1.42 Å, and lies 0.7 Å off the site, and one F atom has moved 1.5 Å off its site.", "At a charge of −1, DD-RSH-CAM leaves a force of 1.4 eV/Å, net of any in the perfect cell, on an atom, so that state might gain up to some tenths of an eV by relaxing. With self-interaction taken out, the study in r²SCAN traps a hole 1.93 eV from the valence-band top, at a charge of 0. Methods can differ by half an eV or more on such a carrier, even on one structure.", "The remaining notes are on the crystal's structure and ground state.", "The crystal's relaxation moved far from the starting structure."]}, "run_times": {"this_property": ["Our DFT code, r²SCAN DFPT permittivity and Born charges with their ground state (76 atoms, 9 k-points, further k-points of its own for the field's response): 2.4 min on 16 vCPUs (Intel Xeon).", "Our DFT code, RPA@r²SCAN dielectric matrix at one q-point with its ground state (76 atoms, 1 k-point, 5,094 empty bands, 100 eV screening cutoff): 14 min on 16 vCPUs (Intel Xeon).", "Our DFT code, DD-RSH-CAM single point (76 atoms, 9 k-points): 21 min on 32 vCPUs (Intel Xeon).", "Our DFT code, DD-RSH-CAM's screened stand-in single point with band energies (76 atoms, 9 k-points, bands at 3 k-points): 45 min on 32 vCPUs (Intel Xeon).", "Our DFT code, r²SCAN single point, 2 runs (76 atoms): 9 s (9 k-points) and 35 s (45 k-points) on 16 vCPUs (AMD EPYC).", "Our DFT code, r²SCAN single point with band energies, 4 runs (76 atoms): from 26 s (24 k-points, bands at 4 k-points) to 70 s (9 k-points, bands at 52 k-points) on 16 vCPUs (AMD EPYC), summing to 3.1 min.", "Our DFT code, HSE06 single point with band energies (76 atoms, 9 k-points, bands at 3 k-points): 11 min on 32 vCPUs (AMD EPYC).", "Our DFT code, r²SCAN DFPT Γ-point phonons, permittivity and Born charges with their ground state (76 atoms, 9 k-points, further k-points of its own for the field's response): 6.0 min on 16 vCPUs (AMD EPYC).", "pydefect, finite-size charge corrections, 22 runs: 2 to 6 s each on 4 vCPUs, summing to 59 s.", "Its runs, timed or not, include those on the perfect crystal, and the semilocal search for the defect's structures."]}}